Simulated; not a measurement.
{"formula": "WTeO6", "space_group": "R-3", "property": "Seebeck coefficient against doping and temperature", "of": {"carriers": "electrons"}, "method": {"name": "Boltzmann equation at a constant relaxation time, on HSE06's bands with spin–orbit coupling, as our own script fitted them to its levels and r²SCAN's", "program": "The DFT code and BoltzTraP2 26.3.1", "known_error": "In our only tests with gaps over 1 eV in r²SCAN, on three oxides and TiCoSb, whose gaps reach 2.2 eV, it fell short of all 14 measured coefficients, typically by a third."}, "notes": ["BoltzTraP2 interpolated the bands from 374 k-points that symmetry leaves distinct, and misses further points near the edges by about 1 meV.", "Each mass is that of one parabolic band with as many electrons and the same conductivity or Seebeck coefficient.", "The values without an axis are for grains of all orientations side by side.", "While one sign of carrier conducts, the coefficient depends on how the relaxation time changes with energy, and not on its length. The second set of values has scattering in proportion to the density of states, which in doped crystals missed measurements by more, nearly always falling short, and sometimes had the wrong sign.", "The highest power factor is sought among the dopings of 10¹⁷ to 10²¹ per cm³ that give the coefficient the carriers' own sign, and leave the Fermi level within 0.5 eV of the gap.", "Doping only moves the Fermi level in the static crystal's bands, which is crude at 10²¹ per cm³. Phonon drag and polarons are left out, and whether the crystal can be so doped or so heated isn't calculated.", "The remaining notes are on the crystal's structure and ground state.", "The gap in r²SCAN is typically 20 to 30% too narrow, by our tests."], "structure": {"cell": {"a": 5.069, "c": 13.114}, "sites": [["W", "3a", 0, 0, 0], ["Te", "3b", 0, 0, 0.5], ["O", "18f", 0.0003, 0.3964, 0.2504]], "relaxed_in": "r²SCAN", "starting_structure": "a calculated one from the Alexandria database"}, "values": {"net_doping_per_cm3": [1e+18, 1e+19, 1e+20, 1e+21], "seebeck_coefficient_microvolt_per_K": {"300 K": [-519, -322, -143, -38], "600 K": [-610, -412, -221, -75], "900 K": [-665, -467, -272, -107]}, "seebeck_coefficient_with_scattering_by_density_of_states_microvolt_per_K": {"300 K": [-468, -273, -104, -16], "600 K": [-558, -360, -172, -33], "900 K": [-608, -410, -217, -54]}, "seebeck_coefficient_by_axis_microvolt_per_K": {"a": {"300 K": [-519, -323, -143, -39], "600 K": [-611, -413, -222, -76], "900 K": [-666, -468, -274, -110]}, "c": {"300 K": [-518, -321, -142, -37], "600 K": [-608, -411, -219, -72], "900 K": [-662, -464, -269, -103]}}, "conductivity_over_relaxation_time_1e18_per_ohm_m_s": {"300 K": [0.048, 0.48, 4.7, 40], "600 K": [0.046, 0.46, 4.5, 39], "900 K": [0.043, 0.43, 4.2, 37]}, "conductivity_over_relaxation_time_by_axis_1e18_per_ohm_m_s": {"a": {"300 K": [0.047, 0.47, 4.7, 41], "600 K": [0.045, 0.45, 4.5, 40], "900 K": [0.043, 0.43, 4.3, 38]}, "c": {"300 K": [0.048, 0.48, 4.7, 40], "600 K": [0.046, 0.46, 4.5, 38], "900 K": [0.043, 0.43, 4.2, 36]}}, "fermi_level_above_the_conduction_band_bottom_eV": {"300 K": [-0.09, -0.03, 0.05, 0.27], "600 K": [-0.24, -0.12, 0.02, 0.26], "900 K": [-0.41, -0.23, -0.04, 0.24]}, "conductivity_mass_in_electron_masses": {"300 K": [0.59, 0.59, 0.6, 0.7], "600 K": [0.62, 0.62, 0.63, 0.72], "900 K": [0.66, 0.66, 0.67, 0.76]}, "seebeck_mass_in_electron_masses": {"300 K": [1.2, 1.2, 1.2, 1.3], "600 K": [1.2, 1.2, 1.2, 1.3], "900 K": [1.3, 1.3, 1.3, 1.3]}, "highest_power_factor_over_relaxation_time_1e10_W_per_m_K2_s": {"300 K": 9.5, "600 K": 26, "900 K": 45}, "doping_at_that_power_factor_per_cm3": {"300 K": 1e+20, "600 K": 3e+20, "900 K": 6e+20}, "seebeck_coefficient_at_that_power_factor_microvolt_per_K": {"300 K": -130, "600 K": -135, "900 K": -142}, "gap_of_these_bands_eV": 3.38}, "ground_state": {"method": "r²SCAN", "program": "dft", "energy_above_hull_meV_per_atom": 22, "magnetic_order": "none"}, "notes_on_the_results": {"notes": ["The bands are r²SCAN's, corrected by a fit to HSE06's own levels at 57 k-points. Near the edges the fit misses a point that is left out of it by about 2 meV, on average.", "The bands have a gap of 3.38 eV, against a gap of 2.41 eV in r²SCAN with spin–orbit coupling.", "Within 0.3 eV of their bottom, the conduction bands have minima at the zone-boundary point k = (0, 0.5, 1) (3 valleys). Here k is in the reciprocal axes of the conventional cell. Valleys with a barrier of under 15 meV between them count as one."]}, "run_times": {"this_property": ["r²SCAN+SOC single point with band energies, 5 runs (8 atoms, 98 k-points): from 6 s (bands at 24 k-points) to 19 s (bands at 79 k-points) on 16 vCPUs, summing to 58 s.", "r²SCAN+SOC single point with band energies (8 atoms, 98 k-points, bands at 14 k-points): 19 s on 4 vCPUs (Intel Xeon).", "Gaussian-process model of a hybrid's correction to the bands, 3 runs: 1 to 2 s each on 4 vCPUs (AMD EPYC), summing to 5 s.", "HSE06+SOC single point with band energies, 2 runs (8 atoms, 4×4×4 k-mesh, light settings): 48 s (bands at 19 k-points) and 74 s (bands at 24 k-points) on 16 vCPUs (Intel Xeon).", "BoltzTraP2, band interpolation and Boltzmann transport (8 atoms, 9 bands, 374 irreducible k-points): 8 s on 4 vCPUs (AMD EPYC).", "BoltzTraP2, band interpolation and search for valleys (8 atoms, 9 bands, 374 irreducible k-points): 4 s on 4 vCPUs (AMD EPYC).", "Together these used 50 vCPU-minutes."]}}